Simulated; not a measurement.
{"material": "amorphous SiO₂/largely crystalline HfO₂ with an oxide layer of 75% Dy and 25% Ti", "family": "dipole layers between amorphous silica and largely crystalline hafnia", "design": {"dopant": "Dy", "codopant": "Ti", "share": 25}, "added_cations_1e14_per_cm2": {"Dy": 5.44, "Ti": 1.81}, "method": "Learned potentials made this structure. NEP89 quenched the two films, and PET-MAD relaxed them, and then, with every mass set to 25 u, melted the middle of the stack at 5000 K, held it at 3200 K for 4.5 ps, cooled it to 1400 K in 9 ps and then to 100 K, and relaxed it. r²SCAN in our DFT code at 500 eV (PAW, Γ point, dipole correction) then relaxed it for up to 12 steps, towards 0.12 eV/Å. Atoms tagged 0 stayed where the potentials put them, and those tagged 2 moved as one body. The undoped stacks' and crystalline oxides' values were calculated beforehand in our DFT code, with the same PAW files. A threshold shift is the vacuum step of a blank, which is the same stack with a layer of HfO₂, less this stack's. The learned potential is poor for open 4f shells, so it melted Y in place of Dy, and only the DFT relaxation tells the two apart. There Dy is trivalent, with its 4f electrons held in the core, so their levels are left out of the gap.", "check_against_measurements": "This method missed its check: for six elements, differences between mean shifts were 0.32 V off, where 0.25 was allowed and predicting no change gives 0.44. That supports a large change's direction, and not its size. The other quantities are unchecked. Measured with Dy alone, in other stacks: about −0.25 V from a 1 nm cap, of which an unknown share reached the interface (Van Elshocht et al., Journal of Vacuum Science and Technology B 27, 209, 2009). Measured with Ti alone, in other stacks: about +0.25 V for 1 nm of its oxide (Maeng et al., Applied Physics Letters 96, 082905, 2010).", "limits": "There is no silicon channel, gate metal or fixed charge, and the layer was put at the interface by hand. The potentials have no explicit long-range electrostatics. PET-MAD's energies favour large dipoles more than r²SCAN's do, so it probably exaggerates differences between layers. The slab's free faces can set its gap. The melt's height is fixed by an assumed volume for each oxide, which the added thickness mostly repeats.", "note": "This is one small glass. Its step scatters from glass to glass by 0.6 to 1.2 V, depending on the layer, so only the mean of many is a prediction. A state's shares are as our DFT code divides it among the atoms, and another division would give other shares.", "caution": "Some of these results are doubtful; see the notes after them.", "zero_of_the_shifts": "The blank only adds HfO₂ to HfO₂, which should shift nothing, yet its vacuum step lies 0.26 ± 0.05 V from that of the stack with no layer, for an unknown cause. So the zero of these shifts is unsure by about that much, and those from the blank were mostly more negative than the measured ones. This layer's mean shift is negative from the blank and positive from the stack with no layer, so the calculation doesn't show which way it moves a threshold.", "threshold_shift_of_all_cells_V": {"mean": -0.188, "standard_error": 0.069, "cells": 127, "mean_from_the_stack_with_no_layer": 0.077}, "r2SCAN": {"vacuum_step_hafnia_less_silica_eV": -1.803, "slab_gap_eV": 3.378, "highest_filled_state_shares": {"Si": 0.02, "O": 0.93, "Hf": 0.04, "Dy": 0.01, "Ti": 0.0}, "lowest_empty_state_shares": {"Si": 0.01, "O": 0.25, "Hf": 0.02, "Dy": 0.0, "Ti": 0.7}, "threshold_shift_V": -0.13, "largest_force_left_eV_per_angstrom": 0.082, "dopants": {"Dy": {"effective_coordination_number": 5.11, "oxygen_bond_angstrom": 2.242, "share_of_its_oxygens_on_Si": 0.44, "share_of_its_oxygens_on_Hf": 0.59}, "Ti": {"effective_coordination_number": 3.93, "oxygen_bond_angstrom": 1.841, "share_of_its_oxygens_on_Si": 0.5, "share_of_its_oxygens_on_Hf": 0.62}}, "Si_O_Si_bridges": 42, "oxygens_on_one_Si": 13, "O_O_bonds": 0}, "structure_from_the_learned_potentials": {"cell_angstrom": [10.5, 10.5, 29.0], "elements": "Si O O O O Si Si O O O Si O Si O O Si Si O Si Si O O O O O O O Si O O Si O O O O O O O Si O Si Si O O Si O Si O O O O Si O O O O Si O O O Si O O Si O O Si O O Si Si Si O Hf Hf O O O O O O O O Hf O Hf O O O O O Hf O Hf O Hf O O O O O Hf Hf O O Hf Hf O O O O O Hf Hf O O O O Hf Hf O O O O Hf Hf O O O O Hf Hf O O Hf Hf O Hf Hf O O O Hf O O O O Dy Dy O Dy Ti O O O O O Dy Dy O O Ti O Dy O", "tags": "000001011011011100101010101100101100001101100101011011011110000110100100221222121111112221212121122121112212111222111122122112111222222112212211111111111111111111111", "positions_angstrom": [[2.89, 8.423, 5.878], [7.888, 6.806, 6.226], [8.286, 2.009, 7.205], [9.665, 8.575, 5.73], [4.387, 8.602, 5.303], [1.693, 3.676, 14.116], [6.776, 9.222, 8.76], [4.36, 3.545, 10.053], [1.93, 7.009, 12.54], [8.072, 8.752, 7.896], [1.764, 9.512, 14.86], [0.252, 6.662, 10.509], [1.938, 3.24, 6.945], [7.461, 10.093, 9.983], [7.022, 3.75, 12.148], [9.653, 5.648, 9.887], [1.843, 8.073, 8.419], [3.144, 2.26, 6.466], [7.367, 5.377, 12.096], [1.388, 6.0, 6.42], [6.239, 1.897, 10.506], [4.971, 0.527, 5.713], [4.833, 8.755, 11.925], [1.742, 9.541, 5.521], [10.368, 4.23, 9.761], [8.966, 5.626, 8.415], [8.45, 5.671, 10.97], [7.469, 2.325, 11.431], [0.643, 9.047, 7.878], [0.4, 2.81, 6.641], [10.154, 1.573, 10.285], [2.182, 4.626, 6.182], [5.984, 6.173, 11.721], [0.612, 5.559, 17.482], [7.006, 9.18, 5.468], [5.868, 2.868, 6.157], [1.496, 6.551, 7.951], [10.315, 5.756, 6.122], [4.53, 9.103, 13.52], [6.002, 8.014, 9.691], [8.16, 8.385, 6.301], [8.304, 10.158, 11.41], [8.84, 2.5, 10.604], [10.125, 0.452, 6.25], [8.85, 5.644, 6.791], [2.082, 4.951, 10.813], [0.329, 9.528, 6.34], [2.126, 8.099, 9.981], [4.987, 1.571, 8.217], [0.363, 9.379, 14.005], [2.564, 3.208, 12.896], [9.874, 1.693, 7.222], [1.052, 2.296, 10.743], [8.357, 8.87, 12.328], [2.157, 7.042, 5.443], [7.882, 5.854, 13.559], [5.156, 7.481, 10.981], [3.787, 6.572, 10.836], [9.852, 0.178, 11.07], [5.635, 9.435, 7.633], [4.702, 1.822, 6.624], [6.578, 3.609, 8.519], [3.113, 8.473, 7.495], [1.944, 6.711, 10.907], [0.236, 2.902, 14.373], [1.97, 3.516, 8.53], [1.36, 3.728, 9.991], [10.328, 1.296, 8.707], [8.047, 4.34, 6.327], [5.468, 2.69, 9.319], [7.188, 3.207, 7.049], [5.518, 9.542, 6.019], [3.539, 2.113, 21.87], [0.038, 0.643, 23.263], [1.838, 7.189, 17.723], [7.034, 2.112, 21.874], [5.284, 4.6, 23.639], [5.29, 7.041, 23.69], [5.291, 9.053, 19.939], [5.29, 9.85, 23.636], [6.844, 6.31, 16.766], [0.04, 8.258, 17.936], [8.758, 8.596, 20.104], [3.331, 9.808, 19.579], [1.441, 0.337, 18.866], [0.201, 4.559, 19.371], [0.036, 4.641, 21.682], [0.033, 7.364, 21.877], [0.044, 9.892, 21.678], [8.99, 0.483, 19.223], [1.791, 9.847, 23.633], [5.241, 7.5, 17.647], [3.536, 4.641, 21.684], [3.615, 4.87, 19.624], [0.036, 2.115, 21.876], [5.276, 2.3, 18.257], [1.973, 6.036, 19.43], [3.537, 7.362, 21.88], [8.784, 4.6, 23.638], [7.168, 8.515, 18.029], [7.041, 7.36, 21.871], [10.4, 4.451, 15.969], [8.72, 7.383, 17.309], [4.83, 2.369, 16.343], [1.791, 1.788, 23.686], [3.539, 0.642, 23.261], [4.14, 4.27, 15.996], [8.783, 7.045, 23.697], [5.096, 8.896, 16.421], [6.889, 3.599, 18.075], [8.884, 3.561, 19.96], [3.543, 9.887, 21.679], [7.037, 5.894, 23.266], [8.785, 3.23, 22.165], [6.632, 0.787, 18.177], [5.363, 5.977, 19.331], [3.693, 6.13, 16.92], [0.126, 3.122, 17.711], [7.036, 0.645, 23.265], [8.786, 8.48, 22.162], [1.448, 0.333, 15.776], [1.784, 4.597, 23.638], [8.791, 9.853, 23.63], [1.78, 3.502, 20.012], [7.155, 4.876, 19.544], [1.786, 8.478, 22.162], [2.268, 3.407, 15.672], [1.718, 8.652, 20.137], [3.843, 0.984, 18.675], [5.284, 1.793, 23.692], [5.286, 3.232, 22.164], [5.29, 8.478, 22.163], [1.78, 7.039, 23.692], [7.037, 9.89, 21.681], [0.032, 5.893, 23.268], [7.221, 9.839, 19.546], [8.404, 8.602, 15.606], [1.788, 3.23, 22.162], [3.534, 5.892, 23.27], [8.602, 0.957, 15.998], [8.785, 1.793, 23.692], [7.038, 4.638, 21.683], [10.494, 9.654, 19.538], [3.593, 3.698, 18.011], [8.516, 3.789, 15.941], [5.729, 9.996, 14.032], [1.899, 7.978, 15.583], [4.052, 4.503, 11.893], [9.332, 7.73, 13.882], [9.311, 6.201, 15.708], [9.981, 0.871, 14.484], [2.702, 6.726, 14.185], [3.578, 5.151, 14.17], [5.237, 3.418, 20.075], [7.789, 0.99, 12.353], [3.036, 9.752, 13.87], [8.734, 5.925, 18.853], [8.574, 2.154, 17.825], [6.746, 10.096, 15.897], [3.392, 8.325, 18.255], [4.29, 7.576, 14.096], [7.428, 5.181, 15.395], [5.894, 4.451, 15.01], [2.101, 1.84, 17.456], [1.06, 5.23, 14.393]]}, "structure_after_r2SCAN": {"cell_angstrom": [10.5, 10.5, 29.0], "elements": "Si O O O O Si Si O O O Si O Si O O Si Si O Si Si O O O O O O O Si O O Si O O O O O O O Si O Si Si O O Si O Si O O O O Si O O O O Si O O O Si O O Si O O Si O O Si Si Si O Hf Hf O O O O O O O O Hf O Hf O O O O O Hf O Hf O Hf O O O O O Hf Hf O O Hf Hf O O O O O Hf Hf O O O O Hf Hf O O O O Hf Hf O O O O Hf Hf O O Hf Hf O Hf Hf O O O Hf O O O O Dy Dy O Dy Ti O O O O O Dy Dy O O Ti O Dy O", "tags": "000001011011011100101010101100101100001101100101011011011110000110100100221222121111112221212121122121112212111222111122122112111222222112212211111111111111111111111", "positions_angstrom": [[2.89, 8.423, 5.878], [7.888, 6.806, 6.226], [8.286, 2.009, 7.205], [9.665, 8.575, 5.73], [4.387, 8.602, 5.303], [1.756, 3.525, 13.786], [6.776, 9.222, 8.76], [4.313, 3.58, 9.897], [1.982, 7.065, 12.483], [8.072, 8.752, 7.896], [1.815, 9.466, 14.644], [0.269, 6.665, 10.516], [1.938, 3.24, 6.945], [7.441, 10.12, 9.97], [6.992, 3.781, 12.037], [9.678, 5.662, 9.862], [1.843, 8.073, 8.419], [3.144, 2.26, 6.466], [7.35, 5.393, 11.989], [1.388, 6.0, 6.42], [6.167, 1.902, 10.51], [4.971, 0.527, 5.713], [4.808, 8.779, 11.712], [1.742, 9.541, 5.521], [10.378, 4.238, 9.766], [8.966, 5.626, 8.415], [8.458, 5.727, 10.914], [7.432, 2.331, 11.379], [0.643, 9.047, 7.878], [0.4, 2.81, 6.641], [10.139, 1.602, 10.27], [2.182, 4.626, 6.182], [5.975, 6.183, 11.622], [0.775, 5.434, 17.178], [7.006, 9.18, 5.468], [5.868, 2.868, 6.157], [1.496, 6.551, 7.951], [10.315, 5.756, 6.122], [4.581, 9.108, 13.314], [6.065, 7.959, 9.61], [8.16, 8.385, 6.301], [8.284, 10.175, 11.381], [8.793, 2.502, 10.536], [10.125, 0.452, 6.25], [8.85, 5.644, 6.791], [2.094, 4.951, 10.816], [0.329, 9.528, 6.34], [2.116, 8.122, 9.975], [4.987, 1.571, 8.217], [0.45, 9.288, 13.761], [2.781, 3.081, 12.685], [9.874, 1.693, 7.222], [1.026, 2.313, 10.752], [8.395, 8.894, 12.29], [2.157, 7.042, 5.443], [7.884, 5.848, 13.436], [5.154, 7.465, 10.854], [3.796, 6.552, 10.7], [9.846, 0.23, 11.113], [5.635, 9.435, 7.633], [4.702, 1.822, 6.624], [6.578, 3.609, 8.519], [3.113, 8.473, 7.495], [1.977, 6.714, 10.872], [0.322, 2.736, 13.984], [1.97, 3.516, 8.53], [1.371, 3.732, 9.992], [10.328, 1.296, 8.707], [8.047, 4.34, 6.327], [5.454, 2.697, 9.286], [7.188, 3.207, 7.049], [5.518, 9.542, 6.019], [3.657, 1.954, 21.481], [0.156, 0.483, 22.874], [1.913, 7.106, 17.546], [7.152, 1.953, 21.486], [5.401, 4.441, 23.251], [5.407, 6.882, 23.302], [5.417, 8.892, 19.544], [5.408, 9.69, 23.248], [6.95, 6.184, 16.504], [0.122, 8.156, 17.603], [8.868, 8.47, 19.72], [3.432, 9.695, 19.216], [1.593, 0.185, 18.522], [0.33, 4.382, 19.014], [0.153, 4.481, 21.294], [0.151, 7.205, 21.489], [0.161, 9.732, 21.29], [9.101, 0.364, 18.838], [1.909, 9.688, 23.245], [5.355, 7.428, 17.352], [3.654, 4.482, 21.296], [3.764, 4.758, 19.267], [0.154, 1.956, 21.488], [5.382, 2.164, 17.857], [2.087, 5.872, 19.17], [3.654, 7.202, 21.492], [8.902, 4.441, 23.25], [7.29, 8.43, 17.656], [7.159, 7.201, 21.483], [10.556, 4.339, 15.655], [8.838, 7.262, 16.991], [4.755, 2.199, 16.002], [1.908, 1.629, 23.298], [3.657, 0.483, 22.873], [4.189, 4.162, 15.686], [8.9, 6.885, 23.309], [5.196, 8.798, 16.112], [6.987, 3.474, 17.649], [8.974, 3.404, 19.589], [3.66, 9.727, 21.291], [7.155, 5.735, 22.878], [8.903, 3.071, 21.776], [6.752, 0.669, 17.782], [5.49, 5.849, 19.0], [3.77, 6.036, 16.606], [0.246, 2.982, 17.378], [7.153, 0.485, 22.877], [8.904, 8.321, 21.774], [1.492, 0.292, 15.521], [1.902, 4.437, 23.25], [8.908, 9.694, 23.242], [1.898, 3.315, 19.638], [7.276, 4.71, 19.155], [1.904, 8.318, 21.774], [2.28, 3.349, 15.381], [1.81, 8.464, 19.72], [3.974, 0.886, 18.395], [5.402, 1.634, 23.304], [5.403, 3.073, 21.776], [5.407, 8.319, 21.775], [1.898, 6.88, 23.304], [7.155, 9.731, 21.293], [0.15, 5.733, 22.88], [7.34, 9.728, 19.168], [8.535, 8.443, 15.301], [1.905, 3.071, 21.774], [3.651, 5.733, 22.881], [8.695, 0.837, 15.601], [8.902, 1.634, 23.303], [7.156, 4.479, 21.295], [10.596, 9.556, 19.165], [3.705, 3.595, 17.674], [8.679, 3.652, 15.611], [5.8, 9.996, 13.77], [1.985, 7.95, 15.391], [4.149, 4.506, 11.753], [9.516, 7.579, 13.613], [9.466, 6.072, 15.438], [9.978, 0.757, 13.997], [2.844, 6.715, 14.07], [3.686, 5.13, 13.945], [5.376, 3.276, 19.692], [7.787, 1.018, 12.32], [3.097, 9.722, 13.678], [8.858, 5.768, 18.504], [8.687, 2.026, 17.407], [6.908, 9.942, 15.578], [3.519, 8.212, 17.919], [4.409, 7.558, 13.87], [7.515, 5.026, 15.179], [5.995, 4.269, 14.784], [2.234, 1.736, 17.123], [1.12, 5.077, 14.017]]}, "notes_on_the_results": {"known_limit": "Where our DFT code holds a lanthanide's 4f shell in the core, it uses pslibrary's PAW files with an added f projector. That projector was set by agreement with VASP, so a repeat in VASP isn't wholly independent. "}, "run_times": ["melt and quench of 2 cells with the learned potential PET-MAD, 64 runs (165 atoms): 1,990 to 5,839 s each on 4 vCPUs (AMD EPYC, Intel Xeon).", "r²SCAN relaxation in our DFT code, 128 runs (165 atoms): 114 to 1,464 s each on 16 vCPUs (AMD EPYC, Intel Xeon).", "HSE06 single point in our DFT code, 4 runs (165 atoms): 517 to 882 s each on 16 vCPUs (AMD EPYC)."]}